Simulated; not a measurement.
{"formula": "RbKI2", "space_group": "R-3m", "property": "refractive index and optical absorption", "method": {"name": "r²SCAN with spin–orbit coupling, by independent particles, with the shift that would give HSE06's gap without the coupling, and without excitons, local fields or phonons", "program": "dft", "known_error": "In our tests it missed 15 measured gaps of compounds of Tl, Pb or Bi by 0.4 eV on average, mostly too low, and eight refractive indices were 4% too high."}, "notes": ["Each transition is smeared by 0.1 eV, which limits how well an onset is placed.", "The onsets rest on HSE06's gap, which is too narrow in such halides, and leave out excitons, which lower a real edge and so take back part of that error. In our tests on five, that gap lay from 1.5 eV under the measured edge of absorption to 0.3 above it.", "The remaining notes are on the crystal's structure and ground state.", "The gap of a halide in r²SCAN+rVV10 is typically 25 to 35% too narrow, by our tests.", "With spin–orbit coupling a gap in r²SCAN+rVV10 is usually too narrow, so it needn't be nearer the real one than the gap without."], "values": {"refractive_index_at_long_wavelengths": 1.71, "electronic_permittivity": 2.93, "refractive_index_at_589_nm": 1.75, "birefringence_at_long_wavelengths": 0.001, "birefringence_at_589_nm": 0.001, "abbe_number": 26, "onset_of_direct_absorption_at_1_per_μm_eV": 4.67, "onset_above_band_gap_eV": 0.02, "onset_of_direct_absorption_at_10_per_μm_eV": 5.64, "direct_absorption_at_589_nm_per_μm": 0, "efficiency_of_an_ideal_solar_cell_0.5_μm_thick_by_direct_absorption_percent": 0.0}, "structure": {"cell": {"a": 5.052, "c": 24.837}, "sites": [["Rb", "3a", 0, 0, 0], ["K", "3b", 0, 0, 0.5], ["I", "6c", 0, 0, 0.246]], "relaxed_in": "r²SCAN+rVV10", "starting_structure": "a calculated one from the Alexandria database"}, "ground_state": {"method": "r²SCAN+rVV10", "program": "dft", "energy_above_hull_meV_per_atom": 1, "magnetic_order": "none"}, "notes_on_the_results": {"notes": ["Every transition is moved up by 0.37 eV, which without the coupling would make the least direct gap 4.96 eV, as in HSE06. The coupling narrows r²SCAN's least direct gap by 0.31 eV, to 4.28 eV, which the shift makes 4.65 eV. It narrows r²SCAN's band gap by 0.31 eV, and the same change turns the 4.96 eV in HSE06 into 4.65 eV.", "Up to 12 eV, the mean ε₂, smoothed by 0.1 eV, has peaks of 4.6 at 6.9 eV, 4.6 at 8.5 eV and 1.1 at 11.3 eV.", "Without the coupling, by the same functional and shift, absorption would reach 1 per μm at 4.96 eV, which is at its band gap of 4.96 eV; the index at 589 nm would be 1.75; the Abbe number would be 27.2; a film's efficiency would be 0.0%."]}, "run_times": {"this_property": ["r²SCAN single point, 2 runs (4 atoms): 4 s (49 k-points) and 11 s (242 k-points) on 4 vCPUs (Intel Xeon).", "r²SCAN single point with band energies, 2 runs (4 atoms, 49 k-points): 7 s (bands at 3 k-points) and 9 s (bands at 35 k-points) on 4 vCPUs (Intel Xeon).", "HSE06 single point (4 atoms, 32 k-points): 8 s on 16 vCPUs (Intel Xeon).", "r²SCAN+SOC single point with band energies (4 atoms, 49 k-points, with a search for the band edges over many further k-points): 6 s on 16 vCPUs (AMD EPYC).", "r²SCAN+SOC single point with independent-particle optics (4 atoms, 108 k-points, 13,500-point k-mesh for the optics, 114 bands): 3.4 min on 16 vCPUs (AMD EPYC).", "r²SCAN single point with independent-particle optics (4 atoms, 108 k-points, 13,500-point k-mesh for the optics, 57 bands): 77 s on 16 vCPUs (Intel Xeon).", "r²SCAN single point with independent-particle optics (4 atoms, 108 k-points, 57 bands, k·p interpolation between the k-points): 37 s on 4 vCPUs (Intel Xeon).", "Together these used 83 vCPU-minutes."]}}